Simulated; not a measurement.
{"material": "amorphous Si₈₆Y₁₄ oxynitride with 72% N", "family": "silicate glasses and oxynitrides", "design": {"base": "Si", "second": "Y", "second_percent": 14, "third": null, "third_percent": 0, "fourth": null, "fourth_percent": 0, "nitrogen": 72}, "nominal_atomic_percent": {"N": 42.24, "O": 16.43, "Si": 35.55, "Y": 5.79}, "method": "The learned potential PET-MAD-S 1.6 cooled 6 melts of about 103 atoms (starting temperature 3500 to 4200 K) at 77 to 93 K/ps, with its pressure corrected to DFT's, to 45% of their starting temperature, and then to 300 K in a few ps. r²SCAN+rVV10 then relaxed each glass's atoms and volume at 0 K. Springs kept the hot anions from pairing. So fast a quench leaves more disorder than a real glass has, and the composition may really crystallise or unmix. VASP then calculated the cells in r²SCAN+rVV10 at one k-point, without spin. A cell counts as relaxed if no force is over 0.15 eV/Å. A learned potential proposes how the ions follow a strain or a field, and directions in which it slides are pinned. That can leave one cell's modulus a fifth too high. The moduli are Voigt's averages, an upper bound. Neighbours are counted within 1.32 times the cation's usual distance to its three nearest anions, and their means are over the cations. The mean bond length averages each kind of bond's median. The formation energy is from the elements' crystals and molecules, whose runs had their own cutoff and k-meshes, with no correction. The electrons' responses are plain r²SCAN's. The spectrum is of independent electrons on a finer mesh, with the empty bands raised by HSE06's shift. Tauc's line is fitted where α is 30,000 to 200,000 per cm, and no gap is given where it ends well below the cells' lowest transitions. The index is at 633 nm, from ε∞ in a finite field, with that spectrum's dispersion.", "check_against_measurements": {"summary": "Against measurements on dense films and bulk glasses of oxides and oxynitrides, this method's mean error, and its root-mean-square error in a change, were: density 1% low and 5% (45 cases); Young's modulus 18% low and 21% (29 cases); index 1% high and 3% (34 cases); dielectric constant κ 3% low and 37% (76 cases); Tauc gap 13% low and 23% (31 cases, and 1 with no value). Over amorphous materials of all sorts, they were 1% high and 2% for 50 bond lengths, and 1% high and 13% for 53 coordination numbers. No formation energy or thermal conductivity was compared.", "properties": {"density": {"bar": "met", "least_change_taken_as_resolved": "12%"}, "Young's modulus": {"bar": "missed, with an error in a change of 21% (23% among films), against a bar of 11% and 64% for predicting no change", "least_change_taken_as_resolved": "26%"}, "refractive index": {"bar": "missed, with an error in a change of 4.1% among films, against a bar of 3.5% and 19% for predicting no change", "least_change_taken_as_resolved": "7%"}, "dielectric constant κ": {"bar": "missed, with an error in a change of 37% (45% among films), against a bar of 15% and 90% for predicting no change", "least_change_taken_as_resolved": "45%"}, "Tauc gap": {"bar": "missed, with an error in a change of 23%, against a bar of 9% and 39% for predicting no change", "least_change_taken_as_resolved": "26%"}, "mean bond length": {"bar": "missed, with an error in a change of 2.7% among films, against a bar of 2% and 22% for predicting no change", "least_change_taken_as_resolved": "4%"}, "mean coordination number": {"bar": "missed, with an error in a change of 13% (15% among films), against a bar of 10% and 69% for predicting no change", "least_change_taken_as_resolved": "17%"}}}, "density_g_per_cm3": {"mean": 3.322, "standard_error": 0.017, "cells": 6}, "youngs_modulus_gpa": {"mean": 187.954, "standard_error": 5.977, "cells": 6}, "refractive_index": {"mean": 1.96, "standard_error": 0.003, "cells": 4}, "static_dielectric_constant": {"mean": 9.197, "standard_error": 0.2, "cells": 4}, "tauc_gap_ev": {"mean": 4.576, "standard_error": 0.047, "cells": 4}, "mean_coordination": {"mean": 4.34, "standard_error": 0.034, "cells": 6}, "mean_bond_length_angstrom": {"mean": 1.867, "standard_error": 0.007, "cells": 6}, "formation_energy_ev_per_atom": {"mean": -1.676, "standard_error": 0.008, "cells": 6}, "reuss_lower_bound_on_youngs_modulus_gpa": 181.333, "neighbours": {"N": {"Si": {"number": 2.668, "median_distance_angstrom": 1.737}, "Y": {"number": 0.611, "median_distance_angstrom": 2.468}}, "O": {"Si": {"number": 1.782, "median_distance_angstrom": 1.648}, "Y": {"number": 0.713, "median_distance_angstrom": 2.338}}, "Si": {"N": {"number": 3.177, "median_distance_angstrom": 1.737}, "O": {"number": 0.818, "median_distance_angstrom": 1.648}}, "Y": {"N": {"number": 4.444, "median_distance_angstrom": 2.468}, "O": {"number": 2.0, "median_distance_angstrom": 2.338}}}, "spectrum": {"note": "Near and below the gap it includes the defect states that so fast a quench leaves.", "photon_energy_ev": [3.6, 4.1, 4.6, 5.1, 5.6, 6.1, 6.6, 7.1, 7.6], "epsilon_2": [0.0, 0.0, 0.06, 0.201, 0.517, 1.022, 1.625, 2.229, 2.724]}, "notes_on_the_results": {"remarks": ["HSE06's highest filled and lowest empty levels at Γ, which may be a defect's, lie 4.30, 4.42, 4.36, 4.33 eV apart in the cells. It puts the six levels on each side of the gap 0.95 eV further apart, on average, than r²SCAN does.", "Tauc's line is fitted to the cells' mean r²SCAN spectrum of independent electrons, raised by that much, where α is 30,000 to 200,000 cm⁻¹. α first reaches 10,000 cm⁻¹ at 4.85 eV and 100,000 cm⁻¹ at 5.90 eV.", "The cells' own indices are 1.954, 1.961, 1.966, 1.958, and those cells' mean density is 3.302 g/cm³."]}, "run_times": ["melt and quench on the learned potential PET-MAD-S 1.6 (with VASP's single points, to correct its pressure), 6 runs (99 to 104 atoms): 2,997 to 3,260 s each on 4 vCPUs (Intel Xeon).", "r²SCAN+rVV10 relaxation in VASP, 6 runs (99 to 104 atoms): 196 to 952 s each on 16 vCPUs (AMD EPYC, Intel Xeon).", "r²SCAN response to a field in VASP, 4 runs (99 to 104 atoms): 633 to 1,052 s each on 16 vCPUs (AMD EPYC, Intel Xeon).", "r²SCAN+rVV10 force constants in VASP, 4 runs (99 to 104 atoms): 366 to 464 s each on 16 vCPUs (Intel Xeon).", "r²SCAN+rVV10 elastic constants in VASP, 6 runs (99 to 104 atoms): 544 to 684 s each on 16 vCPUs (AMD EPYC, Intel Xeon).", "HSE06 levels in VASP, 4 runs (99 to 104 atoms): 101 to 202 s each on 16 vCPUs (AMD EPYC, Intel Xeon).", "r²SCAN optical spectrum in VASP, 4 runs (99 to 104 atoms): 432 to 822 s each on 16 vCPUs (AMD EPYC, Intel Xeon)."]}